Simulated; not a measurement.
{"what": "The least recoil energy that knocks H off a surface, as in sputtering and in the ion step of plasma atomic layer etching", "surface": "Si(100)-(2×1), with one H on each dimer atom, then modified (added HCl: 4 in the cell, or 3.4 per nm²)", "kick": "It's given to the H atom, along the outward normal.", "series": "Other records change the material, its ending, the modifier, its coverage, the kicked atoms or the angle.", "method": "Born–Oppenheimer molecular dynamics in plane-wave PAW DFT, with r²SCAN in VASP, a cutoff of 400 eV and no dipole correction. It has a shifted 2×2 mesh, Gaussian smearing of 0.08 eV, whose free energy it follows, and the PAW files Cl, H and Si.", "search": "The kicked atoms are given one common velocity, and the rest start still, at 0 K. Velocity Verlet moves them on VASP's forces, with no thermostat and a time step that keeps each move under about 0.1 Å. As bonds stretch, the electrons are solved again from spin-polarised starts, and a lower state is taken. A trial near the threshold then goes back to about where that state became the lower. The energy that it still gains is added to the outward motion of the kicked atoms and their ligands. A trial ends once the leading atom has turned back, or has come clear, with whatever it carries, by 2.5 Å more than the covalent radii's sum and at least 4 Å, or by 0.8 Å less once it's over the whole slab and pulled by under 0.2 eV/Å. One that does neither in 1.6 ps or 700 steps, or that nears the slab's next image, counts as not leaving. One that is clear counts as leaving if it has energy to spare. That is its kinetic energy along the normal, less the binding that remains and the numerical drift of the total energy, of which a hot molecule, or one with atoms that weren't kicked, is charged only its rise's share. The binding comes from the slab and the fragment calculated apart, each neutral and as it stands. Kicks are tried until one that takes it off and one that doesn't lie within 6%. That assumes that a stronger kick never does less, which can fail where the atom runs into others or can take them with it. Where that seemed likely, a weaker kick was tried too.", "limits": "This is one site and one direction, and counts only the first flight. What leaves is taken to be neutral, and the electrons stay in their lowest state that was found. Their total spin is free to change, which a real flight may be too quick for, and would then cost more. There are no vibrations, which would spread the threshold, and no spin–orbit coupling, which would lower it for a heavy open-shell atom. It isn't the ion energy at which sputtering begins, since an ion passes on only part of its energy, and that has to be turned outwards.", "check_against_measurements": "Three thresholds in r²SCAN were checked against electron-beam damage. A threshold's largest part is the energy to free an atom, which was checked by 24 elements' cohesive energies, without zero-point or spin–orbit terms. In r²SCAN those are a mean of 0.36 eV (6%) off, and the differences between elements 0.51 eV (25%), of which 94% have the right sign. The three thresholds meet the marks that were set beforehand, but those differences miss theirs, of 20%, so a comparison between elemental solids is rough. Its bonds to other elements weren't checked.", "slab": "Cl₄H₂₈Si₅₆, over 118 Å². The slab was cut from the bulk crystal, with 7 atomic layers and an H-capped back. The lowest 2 layers and their H are held. Of the surface before its modification: This is the flat monohydride, whereas a wafer that was last cleaned in HF is rougher and richer in H. The modified layer is the lowest, in r²SCAN+rVV10 in our DFT code, of those that learned potentials proposed after 10,032 trial structures. A plasma leaves a layer that is less ordered, and often thicker. Its lattice is r²SCAN+rVV10's, from our DFT code. Its free atoms were relaxed in r²SCAN in VASP, to a largest force of 0.03 eV/Å.", "threshold_in_r²SCAN": {"eV": 3.61, "between_eV": [3.518, 3.711], "found": "as the middle of those two kicks, to within 2.7%", "the_H_leaves_just_above_it_as": "H", "ratio_to_the_frozen_removal_energy": 1.03}, "the_kicked_atoms": {"about": "In r²SCAN, before the kick. Bonds are judged by distance, up to 1.25 times the covalent radii's sum, but none is counted between a compound's cations, and only one for an H on a non-metal. Bader's charges scatter by about 0.1 e between like atoms, and divide a bond between the host's own atoms unreliably.", "kicked_mass_Da": 1.0, "depth_of_the_H_under_the_highest_atom_Å": 2.1, "bonds_to_the_rest_Å": {"H–Si": [1.49]}, "Bader_charges_e": {"the_kicked_H": -0.61, "mean_of_the_atoms_that_hold_it": {"Si": 0.64}}, "the_slab's_gap_on_these_k_points_eV": 1.9}, "frozen_removal_energy": {"about": "The energy to take the kicked atoms far away with every atom frozen, theirs and the slab's, as single points on the r²SCAN structure. The slab and the free atoms are each neutral, and each the lowest that a few starting spins led to. The other methods start from r²SCAN's electronic states, and only rVV10 has long-range dispersion. Nothing relaxes, so it's more than a desorption energy.", "eV": {"r²SCAN": 3.5, "r²SCAN+rVV10": 3.51, "PBEsol": 3.5, "RPBE": 3.32, "HSE06": 3.48}, "the_methods": "agree that it costs energy", "spread_eV": 0.19, "spread_%_of_r²SCAN's": 5.5, "moments_in_r²SCAN_μB": {"free H": 1, "the slab that is left": 1.0}}, "trials_in_r²SCAN": [{"kick_eV": 3.518, "outcome": "the H turned back", "after_fs": 44, "steps_calculated": 36, "highest_rise_Å": 2.2, "gained_by_changes_of_spin_state_eV": 0.01, "drift_of_the_total_energy_%_of_the_kick": 0.0}, {"kick_eV": 3.711, "outcome": "H leaves", "after_fs": 35, "steps_calculated": 38, "highest_rise_Å": 3.1, "kinetic_energy_along_the_normal_eV": 0.12, "binding_that_remains_eV": 0.02, "spare_eV": 0.1, "gained_by_changes_of_spin_state_eV": 0.01, "drift_of_the_total_energy_%_of_the_kick": -0.1}, {"kick_eV": 5.193, "outcome": "H leaves", "after_fs": 15, "steps_calculated": 35, "highest_rise_Å": 3.1, "kinetic_energy_along_the_normal_eV": 1.66, "binding_that_remains_eV": 0.03, "spare_eV": 1.63, "gained_by_changes_of_spin_state_eV": 0.01, "drift_of_the_total_energy_%_of_the_kick": 0.0}], "the_slowest_flight_that_left": {"about": "In r²SCAN, after the kick of 3.711 eV. The rise, the kinetic energy and the pull are along the normal, for the centre of mass of the kicked atoms with any ligands that hung on them, less any that have broken away. Their moment is that within the PAW spheres, which hold only part of it.", "columns": ["fs", "rise_Å", "kinetic_energy_eV", "the_cell's_potential_energy_eV", "pull_back_eV_per_Å", "moment_μB"], "rows": [[2.14, 0.53, 2.59, 1.12, 2.97, 0.0], [4.96, 1.05, 1.14, 2.52, 2.45, 0.0], [9.23, 1.56, 0.49, 3.13, 0.77, 0.33], [15.25, 2.04, 0.25, 3.37, 0.3, 0.36], [22.88, 2.5, 0.16, 3.47, 0.11, 0.38], [33.13, 3.03, 0.12, 3.51, 0.04, 0.38]], "hardest_pull_eV_per_Å": 2.97, "at_a_rise_of_Å": 0.53, "as_H_comes_clear": {"angle_from_the_normal_deg": 34, "kinetic_energy_of_its_sideways_motion_eV": 0.06, "kinetic_energy_of_the_slab_eV": 0.02, "largest_move_of_an_atom_of_the_slab_Å": 0.1}}, "least_energy_of_a_particle_that_could_give_the_kick": {"about": "By the kinematics of one elastic head-on collision, from the r²SCAN threshold. They hold only for one direct hit from behind the atom, as by an electron that has crossed a thin foil, and aren't thresholds for a plasma's ions.", "an_ion_eV": {"He": 5.62, "Ne": 19.9, "Ar": 37.6, "Kr": 76.9, "Xe": 120.0}, "an_electron_keV": 1.66}, "tests_of_the_method": {"The frozen removal energy in r²SCAN on a Γ-centred 3×3 mesh": {"eV": 3.5, "difference_eV": 0.0, "difference_%": 0.0}}, "structure": {"about": "In Å, with atoms counted from 0.", "cell": [[10.872, 0.0, 0.0], [0.0, 10.872, 0.0], [0.0, 0.0, 26.4]], "symbols": ["Si", "Si", "Si", "Si", "Si", "Si", "Si", "Si", "Si", "Si", "Si", "Si", "Si", "Si", "Si", "Si", "H", "H", "H", "H", "H", "H", "H", "H", "H", "H", "H", "H", "H", "H", "H", "H", "Si", "Si", "Si", "Si", "Si", "Si", "Si", "Si", "Si", "Si", "Si", "Si", "Si", "Si", "Si", "Si", "Si", "Si", "Si", "Si", "Si", "Si", "Si", "Si", "Si", "Si", "Si", "Si", "H", "Cl", "Cl", "H", "H", "H", "H", "Si", "Si", "Si", "Si", "Si", "Si", "Si", "Si", "Si", "Si", "Si", "Si", "H", "H", "H", "H", "Cl", "H", "Cl", "H", "H"], "positions": [[5.436, 5.436, 2.928], [8.154, 8.154, 2.928], [5.436, 0.0, 2.928], [8.154, 2.718, 2.928], [0.0, 5.436, 2.928], [2.718, 8.154, 2.928], [0.0, 0.0, 2.928], [2.718, 2.718, 2.928], [9.513, 6.795, 4.287], [1.359, 9.513, 4.287], [9.513, 1.359, 4.287], [1.359, 4.077, 4.287], [4.077, 6.795, 4.287], [6.795, 9.513, 4.287], [4.077, 1.359, 4.287], [6.795, 4.077, 4.287], [4.63, 4.63, 2.006], [6.242, 6.242, 2.006], [7.348, 7.348, 2.006], [8.959, 8.959, 2.006], [4.632, 10.068, 2.0], [6.239, 0.804, 2.0], [7.35, 1.914, 2.0], [8.957, 3.522, 2.0], [0.804, 6.239, 2.0], [10.068, 4.632, 2.0], [3.522, 8.957, 2.0], [1.914, 7.35, 2.0], [0.806, 0.806, 2.006], [10.066, 10.066, 2.006], [1.912, 1.912, 2.006], [3.524, 3.524, 2.006], [8.163, 5.439, 5.648], [0.007, 8.151, 5.65], [8.156, -0.001, 5.644], [10.846, 2.728, 5.643], [2.721, 5.433, 5.637], [5.436, 8.166, 5.648], [2.723, 10.852, 5.645], [5.438, 2.712, 5.643], [1.377, 6.79, 7.007], [4.081, 9.508, 7.039], [1.323, 1.332, 6.952], [4.075, 4.074, 6.988], [6.823, 6.827, 6.989], [9.518, 9.516, 7.004], [6.795, 1.35, 7.008], [9.502, 4.085, 7.04], [0.023, 5.45, 8.381], [2.727, 8.129, 8.403], [-0.004, 0.001, 8.369], [2.66, 2.686, 8.277], [5.458, 5.466, 8.302], [8.163, 8.189, 8.382], [4.102, 6.731, 9.745], [9.584, 6.871, 9.714], [1.37, 9.525, 9.726], [1.399, 4.058, 9.699], [3.2, 4.913, 10.952], [11.049, 8.056, 11.075], [10.37, 8.728, 12.211], [6.173, 7.064, 14.448], [3.146, 8.099, 13.694], [2.418, 0.314, 12.322], [2.819, 5.255, 12.35], [6.777, 6.856, 11.261], [11.755, 1.811, 11.867], [5.426, 0.028, 8.4], [8.113, 2.719, 8.388], [6.791, 9.536, 9.762], [4.008, 1.412, 9.698], [6.665, 4.038, 9.711], [9.494, 1.36, 9.718], [5.708, 7.87, 11.029], [2.911, -0.162, 11.008], [4.874, 3.185, 10.948], [5.128, 8.357, 13.254], [8.032, 11.023, 11.089], [0.037, 2.692, 11.025], [7.087, 12.022, 11.654], [7.484, 4.803, 10.674], [3.982, -1.16, 11.283], [5.252, 2.816, 12.341], [-1.061, 3.833, 12.361], [8.728, 10.348, 12.212], [5.632, 10.26, 13.814], [8.782, 6.032, 10.628], [12.009, 7.064, 11.629]], "held_atoms": [0, 1, 2, 3, 4, 5, 6, 7, 8, 9, 10, 11, 12, 13, 14, 15, 16, 17, 18, 19, 20, 21, 22, 23, 24, 25, 26, 27, 28, 29, 30, 31], "kicked_atoms": [64], "direction_of_the_kick": [0, 0, 1], "moves_of_over_0.2_Å_by_the_end_of_the_trial_at_3.711_eV": {"H 64": [0.69, -0.79, 3.1]}}, "run_times": ["r²SCAN relaxation in VASP (88 atoms): 245 s on 32 vCPUs (Intel Xeon).", "single point in VASP (r²SCAN), 6 runs (87 to 88 atoms): 62 to 343 s each on 32 vCPUs (AMD EPYC, Intel Xeon).", "single points of a free atom or molecule in VASP, in several spin states (r²SCAN) (1 atoms): 19 s on 16 vCPUs (Intel Xeon).", "a leg of a r²SCAN trajectory in VASP, 3 runs (88 atoms): 2,718 to 4,003 s each on 32 vCPUs (AMD EPYC).", "single points in VASP (r²SCAN, r²SCAN+rVV10, PBEsol, RPBE), 2 runs (87 to 88 atoms): 247 to 422 s each on 32 vCPUs (AMD EPYC).", "single points of a free atom or molecule in VASP, in several spin states (r²SCAN, r²SCAN+rVV10, PBEsol, RPBE) (1 atoms): 44 s on 16 vCPUs (Intel Xeon).", "r²SCAN single point in VASP, with Bader's charges by critic2 (88 atoms): 129 s on 32 vCPUs (AMD EPYC).", "single points in VASP (r²SCAN, HSE06), 2 runs (87 to 88 atoms): 1,011 to 1,357 s each on 32 vCPUs (AMD EPYC).", "single points of a free atom or molecule in VASP, in several spin states (r²SCAN, HSE06) (1 atoms): 64 s on 16 vCPUs (AMD EPYC)."]}